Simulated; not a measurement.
{"formula": "Sc2CoNiGa", "space_group": "Imm2", "property": "magnetic ordering temperature, exchange couplings and magnons", "method": {"name": "r²SCAN linear response, with a classical Monte Carlo", "program": "The DFT code and UppASD 6.0.2"}, "notes": ["The spins are turned slightly, with all the electrons free to relax, and the energy is mapped on E = −Σ J e·e over pairs of unit vectors, so a positive J favours parallel spins.", "The response is on a k-mesh of 600 points, with 112 empty bands and a smearing of 0.1 eV.", "The model leaves out anisotropy, which can hold a collinear order against a small gain.", "The Curie–Weiss temperature is much rougher than an ordering temperature, and can have the wrong sign where couplings compete.", "A coupling's neighbours are the number of such pairs that an atom of its first site has, on average.", "The remaining notes are on the crystal's structure and ground state.", "r²SCAN puts the magnetic metals Cr, Fe and Co too low in energy beside many of their compounds, so one that has been made can seem unstable, most of all where that element is among its competing phases."], "caution": "Some of these results are doubtful; see the notes after them.", "values": {"neel_temperature_K": null, "mean_field_temperature_K": null, "curie_weiss_temperature_K": -15, "model_keeps_the_order": false, "magnon_bandwidth_meV": null, "chief_couplings": [{"pair": "Co–Co", "distance_Å": 4.0, "neighbours": 2, "spins": "opposed", "J_meV": -1.21}, {"pair": "Co–Co", "distance_Å": 5.0, "neighbours": 8, "spins": "half opposed", "J_meV": 0.23}, {"pair": "Co–Co", "distance_Å": 5.17, "neighbours": 2, "spins": "parallel", "J_meV": -0.78}, {"pair": "Co–Co", "distance_Å": 6.54, "neighbours": 4, "spins": "opposed", "J_meV": -0.29}, {"pair": "Co–Co", "distance_Å": 7.55, "neighbours": 2, "spins": "opposed", "J_meV": -0.37}, {"pair": "Co–Co", "distance_Å": 7.55, "neighbours": 8, "spins": "half opposed", "J_meV": 0.01}, {"pair": "Co–Co", "distance_Å": 8.0, "neighbours": 2, "spins": "parallel", "J_meV": 0.33}, {"pair": "Co–Co", "distance_Å": 8.55, "neighbours": 4, "spins": "parallel", "J_meV": -0.25}]}, "structure": {"cell": {"a": 4, "b": 7.554, "c": 5.172}, "sites": [["Sc", "4d", 0, 0.2964, 0], ["Co", "2a", 0, 0, 0.2778], ["Ni", "2a", 0, 0, 0.7329], ["Ga", "2b", 0, 0.5, 0.5078]], "relaxed_in": "r²SCAN", "starting_structure": "a calculated one from the Open Quantum Materials Database"}, "ground_state": {"method": "r²SCAN", "program": "dft", "energy_above_hull_meV_per_atom": 44, "magnetic_order": "antiferromagnetic", "kind_of_order_is_decided_in_this_method": false}, "notes_on_the_results": {"notes": ["In this calculation it is a metal.", "All of one atom's couplings add up to: Co +3.20 meV. In such a sum each counts as positive where it favours this order. The model fades them out between 7 and 14 Å, and each sum is of the faded ones, though the chief couplings are given whole. Couplings that aren't listed change these sums markedly. Pairs that the crystal's symmetry relates have different couplings in this order, which no Heisenberg model on a rigid lattice would give. The couplings are therefore averaged, and then add up to: Co +2.95 meV. In the model, parallel spins lie 3.4 meV per spin above this order, with the structure held.", "Cooled in UppASD, the model ends in a spiral or canted state, 0.17 meV per spin below this order. That gain is 10.3% of the cooled state's energy. In that state the Co–Co pairs at 5.17 Å that are parallel in this order have a mean cosine of −0.53, and the Co–Co pairs at 8.55 Å that are parallel in this order have a mean cosine of −1.00. That is for the averaged couplings. With those that were calculated, a small turn lowers this order's energy.", "In a classical Monte Carlo (UppASD) the cooled state orders at 4.6 K, against 13 K in mean field. Since that state isn't the collinear order that was calculated, neither of its temperatures is given as a value. Couplings from small turns may not hold so far from the calculated order, so they suggest only that turning some spins would lower it. Moments this small change their size as they turn, which the model leaves out, so the temperatures may be wrong by a factor of two or more.", "The remaining notes are on the crystal's structure and ground state.", "The magnetic order is undecided, since the lowest states are too close to rank with confidence. Only some starts reach its moments, and DFT often gives such a metal moments that the real one lacks, so this one's may not be real."]}, "run_times": {"this_property": ["r²SCAN single point (10 atoms, 96 k-points, spin-polarised, light settings): 26 s on 4 vCPUs (AMD EPYC).", "r²SCAN single point with exchange couplings (10 atoms, 600 k-points, spin-polarised): 31 min on 16 vCPUs (AMD EPYC).", "UppASD, classical Heisenberg Monte Carlo temperature scan with the model's ground state (2 spins and 152 couplings per cell, supercells of some thousands of spins): 46 s on 16 vCPUs (AMD EPYC).", "Together these used 8.4 vCPU-hours."]}}